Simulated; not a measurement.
{"formula": "K2Te3", "space_group": "Pnma", "property": "surface energy and band edges", "of": {"face": "(1 0 0)", "termination": "Te, with K2Te at 2.20 Å beneath it as cut"}, "method": {"name": "r²SCAN+rVV10 on a slab, with HSE06 for the band edges that are marked so", "program": "dft", "known_error": "In our tests on ten faces, ionisation energies were on average 0.4 eV off in HSE06 and 0.8 in r²SCAN, and up to 1.1 and 1.7 too low (MgO), and seven faces' affinities 0.3 and 0.4 eV off on average, and up to 0.9 and 1.2; the surface energy is untested."}, "notes": ["The band edges are the crystal's own, and leave out the face's states in the gap.", "The cut isn't flat, but goes round some atoms.", "The cut breaks 17.4 K–Te (3.49 to 3.90 Å) bonds per nm², for the two new faces together.", "The slab is bare and stoichiometric. A learned potential (PET-OMat) chose its cut and starting positions, from which r²SCAN+rVV10 relaxed it, with its middle held. A reconstruction may have been missed.", "The values leave out spin–orbit coupling.", "The remaining notes are on the crystal's structure and ground state.", "Without spin–orbit coupling, a narrow gap in r²SCAN+rVV10 of a compound of Sb, Te, Hg or Tl can be too wide as well as too narrow."], "caution": "The crystal's structure or ground state is in some doubt; see the notes after the results.", "values": {"surface_energy_J_per_m2": 0.39, "ionisation_energy_eV": 4.9, "electron_affinity_eV": 4.08, "ionisation_energy_hse06_eV": 5.19, "electron_affinity_hse06_eV": 3.93, "gap_at_face_eV": 0.62, "filled_surface_states_above_valence_top_eV": 0.2, "tensile_surface_stress_averaged_over_directions_N_per_m": 0.0, "outer_atoms_move_out_from_slab_middle_A": {"Te": -0.19}}, "structure": {"cell": {"a": 15.983, "b": 10.077, "c": 4.569}, "sites": [["K", "8d", 0.1232, 0.0296, 0.2199], ["Te", "4c", 0.0169, 0.25, 0.696], ["Te", "4c", 0.2392, 0.25, 0.7915], ["Te", "4c", 0.3767, 0.25, 0.1882]], "relaxed_in": "r²SCAN+rVV10", "starting_structure": "a measured one from the Crystallography Open Database", "slab": {"atoms": 40, "thickness_A": 32.0, "surface_cell": {"a": 4.57, "b": 10.08, "gamma": 90.0}}}, "ground_state": {"method": "r²SCAN+rVV10", "program": "dft", "energy_above_hull_meV_per_atom": 0, "magnetic_order": "none"}, "notes_on_the_results": {"notes": ["The remaining notes are on the crystal's structure and ground state.", "Learned potentials relaxed some other structures of this formula and put them higher, and DFT didn't calculate them, so one may still be lower."]}, "run_times": {"this_property": ["The learned potential PET-OMat, first guess at the structure, which DFT may not use (20 atoms): 10 s on 4 vCPUs (AMD EPYC).", "The learned potential PET-OMat, screening and relaxations of candidate slabs, 3 runs (at most 128 atoms): from 46 s (1 face) to 7.2 min (14 faces) on 16 vCPUs, summing to 9.0 min.", "r²SCAN+rVV10 relaxation in a fixed cell (60 atoms, 6 k-points, cell with vacuum, 7 steps): 8 s on one H100 GPU.", "r²SCAN+rVV10 relaxation in a fixed cell, 5 runs (cell with vacuum): from 28 s (20 atoms, 15 k-points, 8 steps) to 5.2 min (100 atoms, 6 k-points, 6 steps) on 16 vCPUs, summing to 8.3 min.", "r²SCAN+rVV10 single point, 9 runs: from 9 s (20 atoms, 21 k-points, cell with vacuum) to 4.6 min (100 atoms, 6 k-points, cell with vacuum) on 16 vCPUs, summing to 8.5 min.", "r²SCAN+rVV10 single point, 3 runs (20 atoms): from 35 s (8 k-points, cell with vacuum) to 70 s (54 k-points) on 4 vCPUs (Intel Xeon), summing to 2.8 min.", "r²SCAN+rVV10 single point with band energies, 3 runs (cell with vacuum): from 79 s (60 atoms, 14 k-points, bands at 13 k-points) to 3.0 min (100 atoms, 6 k-points, bands at 9 k-points) on 16 vCPUs, summing to 6.5 min.", "r²SCAN+rVV10 single point with band energies, 2 runs (20 atoms, bands at 1 k-point): 30 s (30 k-points) and 45 s (32 k-points) on 4 vCPUs (Intel Xeon).", "HSE06 single point with band energies (20 atoms, 20 k-points, bands at 4 k-points): 78 s on 32 vCPUs (Intel Xeon).", "HSE06 single point, 3 runs (cell with vacuum): from 66 s (20 atoms, 8 k-points) to 5.0 min (60 atoms, 2 k-points) on 16 vCPUs, summing to 8.6 min.", "Together these used 12 vCPU-hours and 8 s of an H100.", "These runs were for 3 cuts of its faces together."]}}